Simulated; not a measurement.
{"formula": "BaAg2PdF6", "space_group": "C2/m", "property": "point defect", "of": {"defect": "Ba vacancy"}, "method": {"name": "r²SCAN supercell at one k-point, searched from several starting structures in PBEsol, corrected for its size, and set against HSE06's band edges", "program": "VASP 6.6.1, with our DFT code for the band edges and the permittivity, and pydefect 0.10.1 for the correction"}, "notes": ["Charges from +2 to −2 were calculated, in a supercell of 60 atoms whose images lie 9.9 Å apart. There, at one mean-value k-point, away from Γ, VASP relaxed 27 defect structures with PBEsol, and then, with r²SCAN, the best at each charge that the defect held. A relaxation stops, often at its first step in the second functional, once it is predicted to gain under 4 meV more in the first or 8 meV in the second, and that gain is counted. One that runs out of steps may have up to 50 meV left. The size correction (after Kumagai and Oba) uses a static permittivity of 6.7 to 9.4 by axis.", "The remaining notes are on the crystal's structure and ground state.", "r²SCAN puts Cu's and Ag's filled d levels too high, so such a compound's gap is typically 1 to 2 eV too narrow, and can close."], "caution": "Some of these results are doubtful; see the notes after them.", "structure": {"cell": {"a": 9.145, "b": 5.772, "c": 6.689, "beta": 114.13}, "sites": [["Ag", "4i", 0.213, 0, 0.6998], ["Ba", "2a", 0, 0, 0], ["Pd", "2d", 0, 0.5, 0.5], ["F", "4e", 0.25, 0.25, 0], ["F", "8j", 0.0815, 0.2552, 0.3659]], "relaxed_in": "r²SCAN", "starting_structure": "a calculated one from the Alexandria database"}, "values": {"host_band_gap_eV": 3.29, "stable_charges": [0, -1, -2], "transition_levels": [{"charges": "0/-1", "above_valence_band_eV": 1.27, "below_conduction_band_eV": 2.02}, {"charges": "-1/-2", "above_valence_band_eV": 1.81, "below_conduction_band_eV": 1.48}], "formation_energy_with_fermi_level_at_valence_band_top_eV": {"+2": 1.3, "0": 0.49, "-1": 1.76, "-2": 3.58}, "formation_energy_with_fermi_level_in_mid_gap_eV": 0.12, "growth_for_these_energies": {"favours_the_defect": "most", "chemical_potentials_from_elements_at_0_K_eV": {"Ba": -8.58}, "in_equilibrium_with": ["the phases into which the crystal would decompose, in its place", "solid Ba₂PdF₆ from the Materials Project", "solid BaPdF₆ (structure by analogy)"]}, "opposite_growth": {"chemical_potentials_from_elements_at_0_K_eV": {"Ba": -8.54}, "in_equilibrium_with": ["the phases into which the crystal would decompose, in its place", "solid AgF from our own calculations", "solid Ag₂PdF₄ (structure by analogy)", "solid Ba₂PdF₆ from the Materials Project", "solid Ag₅F₄ from our own calculations"], "adds_to_formation_energy_eV": 0.05}, "unpaired_electrons": {"0": 2, "-1": 1, "-2": 0}}, "ground_state": {"method": "r²SCAN", "program": "our DFT code", "energy_above_hull_meV_per_atom": 66, "magnetic_order": "none"}, "notes_on_the_results": {"notes": ["Aligned by the mean electrostatic potential, HSE06's valence-band top lies 0.98 eV below r²SCAN's, and its conduction-band bottom 0.90 eV above r²SCAN's, whose gap is 1.41 eV with the supercell's settings. Unless it is said below, a deep level stays put while those edges move, so its depth changes by that edge's shift.", "No positive state was found to be stable in the gap (though the crossing (+2/0) lies only 0.40 eV inside the valence band).", "At a charge of −2, one Ag atom nearby moves 1.9 Å towards the site, and then has 4 F at 2.22 to 2.35 Å, while one other Ag atom moves 1.9 Å towards the site. At a charge of −1, with one unpaired electron and 44% of the atoms' spin on two Ag, one Ag atom nearby moves 1.7 Å towards the site, and then has 4 F at 2.14 to 2.26 Å, while one other Ag atom moves 1.7 Å towards the site. At a charge of 0, with two unpaired electrons and 39% of the atoms' spin on two Ag, one Ag atom nearby moves 1.6 Å towards the site, and then has 4 F at 2.09 to 2.20 Å, while one other Ag atom moves 1.6 Å towards the site.", "These energies put the crystal 66 meV per atom above its competing phases of other formulas, so it is taken as level with them, which narrows the chemical potentials' range or fixes them.", "The following capture's numbers are only for information, and aren't settled, since its level may in truth be shallow. At a charge of −2 the defect can capture a hole from the valence-band top, which frees 1.81 eV. The atoms then move, by 3.4 amu^½ Å in mass-weighted distance, and give 0.57 eV to phonons, so the emission peaks at 1.24 eV. Of that relaxation, 0.35 eV is the correction for the cell's size, mostly for the ions' polarisation beyond it. The motion and its forces are only those within the cell. By the forces that set off that motion, the phonons' mean energy is 27 meV, and so the Huang–Rhys factor is 22. That makes the band 0.29 eV wide at half its height in the cold, and 0.42 eV at 300 K. The two states' parabolas cross 0.67 eV up, which is the classical barrier to capture without light. Any error in HSE06's gap passes into these energies.", "At a charge of +2 at least one starting structure didn't settle, or rearranged the whole cell, and is left out. At a charge of 0 or above, the vacancy's holes can bond the anions around it in many ways. So further starting structures brought those anions together, or moved one towards the empty site. The most promising new structures, if any, were also relaxed in r²SCAN, and count where it finds them clearly lower. A still lower one isn't ruled out. Not every starting structure settled in the search for a distortion that traps a hole at a charge of −2, so a lower state at a charge of −1 may have been missed.", "These further numbers aren't settled. At a charge of −1 the search for a trapped hole found one that is bound by 1.90 eV, but its level reached the gap's other edge, where this method can't follow it. The distortion that traps the hole costs 0.78 eV, so that its light would peak at 0.61 eV.", "F₂ is taken as no richer than at 1000 K and 1 bar, and all else is at 0 K. With the Fermi level less than 1.53 eV below the conduction-band bottom its energy is below zero, so it would form until it had pushed the Fermi level back. No growth is in equilibrium with so unstable a crystal. Its own atoms' chemical potentials are on average 0.07 eV higher than those that are used, and one element's may be many times that, which would shift the formation energies, but not the levels.", "At a charge of +2, where it isn't stable, the last carriers may be the band's own, which only so small a cell holds near the defect. The depth of the level (−1/−2) is nearly all the valence-band top's move to HSE06's and the size correction, so it may in truth be shallow. Each charge's spin was chosen at a k-point that splits degenerate levels, and in PBEsol unless another came close there, so a higher one may be the true one. Only the nearest neighbours are listed, so longer bonds may be left out. In such a compound of Pd, HSE06's gap may be too wide as well as too narrow, and the levels' depths err with it. The edges' error also passes into the formation energies of charged states, and of those with a shallow or localised carrier."], "on_the_method": {"known_error": "This sort of defect wasn't checked systematically, but donors' levels deeper than 0.1 eV were 0.4 eV from measured ones on average, and anion vacancies' 0.6 eV; formation energies were 0.5 eV off for Schottky and Frenkel pairs, nearly all in halides, and a like calculation of neutral oxygen vacancies was 0.8 eV off."}}, "run_times": {"this_property": ["Our DFT code, r²SCAN single point (10 atoms, 60 k-points): 12 s on 4 vCPUs (Intel Xeon).", "Our DFT code, HSE06 single point with band energies (10 atoms, 60 k-points, bands at 3 k-points): 2.1 min on 16 vCPUs (Intel Xeon).", "Our DFT code, r²SCAN single point with band energies (10 atoms, 144 k-points, bands at 4 k-points): 13 s on 4 vCPUs (Intel Xeon).", "Our DFT code, r²SCAN DFPT Γ-point phonons, permittivity and Born charges with their ground state (10 atoms, 96 k-points, further k-points of its own for the field's response): 77 s on 16 vCPUs (Intel Xeon).", "pydefect, finite-size charge corrections, 32 runs: 2 to 3 s each on 4 vCPUs, summing to 75 s.", "Its runs, timed or not, include those on the perfect crystal, and any on an element, but not those behind its hull of competing phases."]}}